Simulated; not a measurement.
{"formula": "HgSe", "space_group": "F-43m", "property": "an error bar on a formation energy", "method": {"name": "BEEF-vdW's ensemble, starting from the crystal as relaxed in r²SCAN+rVV10", "program": "VASP 6.6.1", "settings": {"compare": "elements"}, "run_in": "BEEF-vdW", "as_run": ["Energies in BEEF-vdW, by VASP. Each spread is one standard deviation over its ensemble of functionals, with the structures and densities held.", "The crystal was relaxed again in BEEF-vdW, and its volume grew by 9.9%."], "by_quantity": ["formation energy: BEEF-vdW, with its ensemble's spread"], "in_general": "The crystal, its elements and competing phases are relaxed in BEEF-vdW, a trained functional with an ensemble of variants (Wellendorff et al., 2012). Of our 124 nonmagnetic compounds, 65% had a measured enthalpy within one spread. BEEF-vdW's formation enthalpies were 0.18 eV per atom too shallow for insulators, 0.12 for carbides, nitrides and borides, and about right for intermetallics. The spread misses errors that all variants share, as in NiO. VASP gives the energies, their parts, forces and stresses, and ASE makes the ensemble's members from the parts. Our own scripts step the structures to their minima, take differences between phases, and work out the members' spread and shares."}, "notes": ["Energies in BEEF-vdW, by VASP. Each spread is one standard deviation over its ensemble of functionals, with the structures and densities held.", "It wasn't set against any competing phase."], "caution": "Some of these results are doubtful; see the notes after them.", "values": {"formation_energy_in_BEEF-vdW_in_eV_per_atom": "-0.069 (relaxed again to a volume 10% larger than its ground state's)", "spread_of_the_formation_energy_over_BEEF-vdW's_ensemble_in_eV_per_atom": "0.145 (relaxed again to a volume 10% larger than its ground state's)"}, "structure": {"cell": {"a": 6.144}, "sites": [["Hg", "4a", 0, 0, 0], ["Se", "4c", 0.25, 0.25, 0.25]], "relaxed_in": "r²SCAN+rVV10", "starting_structure": "a measured one from the Crystallography Open Database"}, "notes_on_the_results": {"notes": ["The crystal was relaxed again in BEEF-vdW, and its volume grew by 9.9%.", "Formation energy: −0.069 eV per atom, with a spread of 0.145, from fcc Hg (space group Fm-3m, not its usual form; BEEF-vdW hardly binds mercury, so this is a much expanded insulator, and not the metal) and trigonal Se (space group P3_121).", "In BEEF-vdW the crystal relaxed again to a volume 10% larger than its ground state's. So a difference from a value for the ground state's structure may be partly the structure's."], "on_the_method": {"uncertainty_of_the_calculation": {"formation energy": "0.15 eV per atom"}}}, "run_times": {"this_calculation": ["VASP, BEEF-vdW single point (2 atoms, 5×5×5 k-mesh, light settings): 12 s on 16 vCPUs (AMD EPYC).", "The learned potential PET-OMat, finite-difference Hessian to precondition DFT's relaxation, 2 runs (2 atoms): 9 to 10 s each on 4 vCPUs (AMD EPYC).", "VASP, BEEF-vdW relaxation, 2 runs (2 atoms): 71 s (9×9×9 k-mesh, 4 steps) and 78 s (12×12×12 k-mesh, 3 steps) on 16 vCPUs (AMD EPYC).", "VASP, BEEF-vdW single point with its error ensemble, 3 runs: from 13 s (1 atom, 7×7×7 k-mesh) to 22 s (2 atoms, 12×12×12 k-mesh) on 16 vCPUs, summing to 49 s.", "Together these used 57 vCPU-minutes."]}}